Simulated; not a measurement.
{"formula": "TbPO4", "space_group": "I4_1/amd", "property": "relaxed structure and ground state", "method": {"name": "r²SCAN", "program": "VASP 6.6.1", "in_general": "The crystal is relaxed with density functional theory in VASP, a plane-wave PAW code, using r²SCAN, a meta-GGA functional, with spin. DFT starts from a learned potential's guess (PET-MAD or PET-OMat) where that lies near the starting structure, and from the starting structure too where the guess goes far. A few collinear magnetic orders are tried wherever a moment survives, and the relaxation keeps the starting symmetry unless such an order lowers it. All this is at 0 K, for perfectly ordered crystals, without zero-point energy, spin–orbit coupling, a Hubbard U or long-range dispersion forces. VASP gives the energies, forces and stresses, and our own optimiser moves the atoms and the cell, with the stress corrected for the finite cutoff.", "caveats": ["Holding 4f in the core leaves false steps in formation energy. Beyond La's own error against measurement, our sesquioxides in plain r²SCAN are bound too weakly by 0.4 eV for each Pr, 0.2 for Nd and 0.1 for Sm, Gd or Lu, and too strongly by 0.1 for Tb to Er and 0.25 for Tm.", "The steps are smaller in halides and alloys. The energy above competing phases mostly cancels these steps. A frozen 4f shell overstates the lanthanides' contraction. In our r²SCAN tests against measured cells, insulators' volumes were typically 2% too large with Pr or Nd and 1 to 2% too small with Dy to Tm, against 0.5% too large with Y, La or Lu.", "Our PAW files hold the 4f electrons of Tb in the core, as those of a trivalent ion, so its 4f moments and levels are left out unless a method treats that shell by name."]}, "notes": ["Tb is calculated as trivalent, with its 4f electrons held in the core, so their moment and levels are left out.", "Holding 4f in the core leaves false steps in formation energy. Beyond La's own error against measurement, our sesquioxides in plain r²SCAN are bound too weakly by 0.4 eV for each Pr, 0.2 for Nd and 0.1 for Sm, Gd or Lu, and too strongly by 0.1 for Tb to Er and 0.25 for Tm. The steps are smaller in halides and alloys. The energy above competing phases mostly cancels these steps. A frozen 4f shell overstates the lanthanides' contraction. In our r²SCAN tests against measured cells, insulators' volumes were typically 2% too large with Pr or Nd and 1 to 2% too small with Dy to Tm, against 0.5% too large with Y, La or Lu."], "structure": {"origin_choice": 2, "cell": {"a": 6.923, "c": 6.042}, "sites": [["Tb", "4a", 0, 0.75, 0.125], ["P", "4b", 0, 0.25, 0.375], ["O", "16h", 0, 0.0757, 0.2165]], "relaxed_in": "r²SCAN", "starting_structure": "a measured one from the Crystallography Open Database", "before_relaxation": {"space_group": "I4_1/amd", "origin_choice": 2, "cell": {"a": 6.931, "c": 6.061}, "sites": [["Tb", "4a", 0, 0.75, 0.125], ["P", "4b", 0, 0.25, 0.375], ["O", "16h", 0, 0.0764, 0.2175]]}}, "values": {"volume_Å3_per_atom": 12.06, "density_g_per_cm3": 5.82, "band_gap_eV": 6.69, "least_direct_gap_eV": 6.83, "magnetic_order_without_4f_moments": "none"}, "measured": ["Measured at an unlisted temperature: a = 6.931 Å and c = 6.061 Å (Ni et al., American Mineralogist 80, 21, 1995; COD 9001655). The relaxed volume is 0.5% smaller. In the measured cell, the relaxed fractional coordinates put every atom within 0.01 Å of its measured place."], "notes_on_the_results": {"notes": ["Relaxed TbPO₄: space group I4_1/amd, 12 atoms in the primitive cell, 12.06 Å³ per atom, 5.82 g/cm³", "Neighbours: Tb has 8 O (4 at 2.32 and 4 at 2.39 Å) [distorted TbO₈ triangular dodecahedron]. P has 4 O at 1.54 Å. O has 1 P at 1.54 Å and 2 Tb at 2.32 and 2.39 Å. The shortest Tb–Tb distance is 3.78 Å.", "Formation energy: −3.314 eV per atom, from hcp Tb (space group P6_3/mmc), black P (space group Cmce; measured enthalpies start from red P or else from white P, which lies higher) and O₂ molecules.", "Magnetism: no moments survive from a start with parallel spins. Tb's 4f moment is left out, since its 4f electrons are held in the core.", "Band gap (r²SCAN): 6.69 eV, indirect, from Γ to a point near k = (0.33, 0.33, 0). The least direct gap is 6.83 eV, at Γ. Here k is in the reciprocal axes of the conventional cell."]}, "run_times": {"this_calculation": ["VASP, r²SCAN single point, 2 runs (12 atoms): 93 s (144 k-points) and 2.1 min (32 k-points, spin-polarised, light settings) on 4 vCPUs (AMD EPYC).", "The learned potential PET-OMat, finite-difference Hessian to precondition DFT's relaxation (12 atoms): 11 s on 4 vCPUs (Intel Xeon).", "VASP, r²SCAN relaxation (12 atoms, 32 k-points, 2 steps): 1.9 min on 4 vCPUs (AMD EPYC).", "VASP, r²SCAN single point with band energies (12 atoms, 4×4×4 k-mesh, bands at 94 k-points): 4.3 min on 4 vCPUs (AMD EPYC).", "Together these used 40 vCPU-minutes."]}}